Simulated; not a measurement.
{"formula": "La2PdAgAs2O2", "space_group": "P-4m2", "property": "relaxed structure and formation energy", "method": {"name": "r²SCAN", "program": "dft", "known_error": "On compounds other than oxides and halides in our tests, it missed measured formation enthalpies by 0.06 eV per atom and volumes by 1.6% on average. Its competing phases and elements may have used any of our builds. Put on one zero, their energies agreed within 0.13 meV per atom in nine of ten, but about one magnetic run in fifty ended in another state."}, "notes": ["A learned potential took the relaxation's first steps, and DFT finished it. No distortion of lower symmetry was looked for, except any that an order of spins or orbitals brings, so the crystal may be unstable against one.", "The hull is built from a list of measured and predicted phases of these elements, in the same method. Most of those were relaxed by a learned potential and then loosely by DFT, which in a few left the potential's cell as it was.", "In our tests the cohesive energies of 22 transition metals missed by 0.4 eV per atom on average, and a compound carries its elements' errors in proportion.", "The states at the Fermi level are averaged over about 0.1 eV.", "A label such as O1 counts that element's sites, in the structure's order.", "Our list of phases has no other structure of this formula, so none was compared."], "structure": {"cell": {"a": 4.224, "c": 8.571}, "sites": [["La", "2g", 0, 0.5, 0.3651], ["Pd", "1a", 0, 0, 0], ["Ag", "1b", 0.5, 0.5, 0], ["As", "2g", 0, 0.5, 0.8321], ["O", "1c", 0.5, 0.5, 0.5], ["O", "1d", 0, 0, 0.5]], "relaxed_in": "r²SCAN", "before_relaxation": {"source": "a calculated one from the Open Quantum Materials Database", "space_group": "P-4m2", "cell": {"a": 4.235, "c": 8.45}, "sites": [["La", "2g", 0, 0.5, 0.3644], ["Pd", "1a", 0, 0, 0], ["Ag", "1b", 0.5, 0.5, 0], ["As", "2g", 0, 0.5, 0.828], ["O", "1c", 0.5, 0.5, 0.5], ["O", "1d", 0, 0, 0.5]]}}, "values": {"formation_energy_eV_per_atom": -1.921, "energy_above_hull_meV_per_atom": 68, "cohesive_energy_eV_per_atom": 5.2, "band_gap_eV": 0.0, "states_at_fermi_level_per_eV_per_atom": 0.48, "unenhanced_sommerfeld_coefficient_mJ_per_K2_per_mol_of_atoms": 1.13, "density_g_per_cm3": 7.32, "volume_Å3_per_atom": 19.12, "magnetic_order": "none", "dimensions_of_bonding": 3, "is_polar": false, "nearest_neighbours_Å": {"La–O": 2.41, "Ag–As": 2.56, "Pd–As": 2.56}, "neighbours": {"La": "4 O at 2.41 Å and 4 As at 3.43 Å [1 more As at 4.00 Å]", "Pd": "4 As at 2.56 Å and 4 Ag at 2.99 Å [PdAs₄ tetrahedron]", "Ag": "4 As at 2.56 Å and 4 Pd at 2.99 Å [AgAs₄ tetrahedron]", "As": "2 Pd at 2.56 Å, 2 Ag at 2.56 Å and 4 La at 3.43 Å", "O1": "4 La at 2.41 Å", "O2": "4 La at 2.41 Å"}, "shortest_distances_of_other_pairs_Å": {"La–Pd": 3.78, "La–Ag": 3.78, "La–La": 3.78}, "lowest_mixture_of_other_formulas": [{"formula": "LaPdAsO", "space_group": "P4/nmm", "share_of_atoms": 0.429, "formation_energy_eV_per_atom": -2.064, "structure_is_from": "Alexandria"}, {"formula": "La4As3O4", "space_group": "Amm2", "share_of_atoms": 0.393, "formation_energy_eV_per_atom": -2.764, "structure_is_by_analogy": true}, {"formula": "Ag", "share_of_atoms": 0.125}, {"formula": "PdAs2", "space_group": "Pa-3", "share_of_atoms": 0.054, "formation_energy_eV_per_atom": -0.345, "structure_is_from": "the Materials Project"}], "energy_above_that_mixture_meV_per_atom": 68}, "notes_on_the_results": {"notes": ["Through its 4 As and 4 O, La shares faces with 4 La, edges with 4 La, 2 Pd and 2 Ag, and corners with 4 La, 4 Pd and 4 Ag. Through its 4 As, Pd shares edges with 4 La and 4 Ag, and corners with 8 La and 4 Pd (Pd–As–Pd 111°). Through its 4 As, Ag shares edges with 4 La and 4 Pd, and corners with 8 La and 4 Ag (Ag–As–Ag 111°).", "The formation energy is relative to double hcp La, fcc Pd (ferromagnetic in r²SCAN, unlike the real metal; the moments lower that metal by about 10 meV per Pd atom), fcc Ag, black As (not its usual form) and O₂ molecules.", "No lower state came from starting with parallel or opposed spins. The first, coarse run had moments, which died in the relaxation."]}, "run_times": {"relaxation_and_ground_state": ["The learned potential PET-MAD, first guess at the structure, which DFT may not use (8 atoms): 11 s on 4 vCPUs (Intel Xeon).", "r²SCAN single point, 12 runs: from 6 s (8 atoms, 196 k-points, light settings) to 29 s (16 atoms, 100 k-points, spin-polarised, light settings) on 4 vCPUs (AMD EPYC), summing to 3.0 min.", "r²SCAN single point (16 atoms, 128 k-points, spin-polarised, light settings): 20 s on 16 vCPUs (AMD EPYC).", "r²SCAN relaxation, 2 runs (8 atoms, 294 k-points, spin-polarised, 6 steps): 15 s each on 16 vCPUs (AMD EPYC).", "r²SCAN single point with band energies (8 atoms, 294 k-points, bands at 148 k-points): 16 s on 4 vCPUs (AMD EPYC).", "Together these used 27 vCPU-minutes."]}}